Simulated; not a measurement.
{"formula": "Ba4BiTe2Br", "space_group": "I4/mmm", "property": "relaxed structure and formation energy", "method": {"name": "r²SCAN+rVV10", "program": "dft"}, "notes": ["A learned potential took the relaxation's first steps, and DFT finished it. No distortion of lower symmetry was looked for, except any that an order of spins or orbitals brings, so the crystal may be unstable against one.", "The values with spin–orbit coupling rest on a further run, with no atom moved. All the others leave it out.", "The hull is built from a list of measured and predicted phases of these elements, in the same method. Most of those were relaxed by a learned potential and then loosely by DFT, which in a few left the potential's cell as it was.", "Without spin–orbit coupling, which lowers free atoms of Tl, Pb, Bi and Po, the cohesive energy is too high.", "A label such as Ba1 counts that element's sites, in the structure's order.", "Our list of phases has no other structure of this formula, so none was compared.", "Its two gaps alone don't show whether spin–orbit coupling has inverted the bands.", "Without spin–orbit coupling, the gap in r²SCAN+rVV10 of a compound of Pb, Bi or Po can be far wider than the real one, as it is in PbTe and Bi₂Te₃.", "With spin–orbit coupling a gap in r²SCAN+rVV10 is usually too narrow, unless the bands are inverted, so it needn't be nearer the real one than the gap without."], "values": {"formation_energy_eV_per_atom": -1.913, "energy_above_hull_meV_per_atom": 20, "cohesive_energy_eV_per_atom": 4.16, "band_gap_eV": 0.72, "gap_is_direct": false, "least_direct_gap_eV": 0.73, "density_g_per_cm3": 5.31, "volume_Å3_per_atom": 42.77, "magnetic_order": "none", "formation_energy_with_spin_orbit_eV_per_atom": -1.906, "band_gap_with_spin_orbit_eV": 0.32, "least_direct_gap_with_spin_orbit_eV": 0.32, "dimensions_of_bonding": 3, "is_polar": false, "nearest_neighbours_Å": {"Ba–Bi": 3.43, "Ba–Br": 3.49, "Ba–Te": 3.49}, "neighbours": {"Ba1": "2 Bi at 3.49 Å, 2 Br at 3.49 Å and 2 Te at 3.51 Å", "Ba2": "1 Bi at 3.43 Å, 4 Te at 3.49 Å and 1 Br at 3.58 Å", "Bi": "6 Ba (2 at 3.43 and 4 at 3.49 Å) [octahedron]", "Te": "6 Ba (4 at 3.49 and 2 at 3.51 Å)", "Br": "6 Ba (4 at 3.49 and 2 at 3.58 Å)"}, "lowest_mixture_of_other_formulas": [{"formula": "BaTe", "space_group": "Fm-3m", "share_of_atoms": 0.5, "formation_energy_eV_per_atom": -2.114, "structure_is_from": "the Materials Project"}, {"formula": "Ba5Bi3Br", "space_group": "P6_3/mcm", "share_of_atoms": 0.375, "formation_energy_eV_per_atom": -1.485, "structure_is_from": "our own calculations"}, {"formula": "BaBr2", "space_group": "Pnma", "share_of_atoms": 0.125, "formation_energy_eV_per_atom": -2.556, "structure_is_from": "the Materials Project"}], "energy_above_that_mixture_meV_per_atom": 20}, "structure": {"cell": {"a": 6.984, "c": 14.032}, "sites": [["Ba", "4c", 0, 0.5, 0], ["Ba", "4e", 0, 0, 0.2445], ["Bi", "2a", 0, 0, 0], ["Te", "4d", 0, 0.5, 0.25], ["Br", "2b", 0, 0, 0.5]], "relaxed_in": "r²SCAN+rVV10", "before_relaxation": {"source": "a calculated one from the Alexandria database", "space_group": "I4/mmm", "cell": {"a": 7.065, "c": 14.235}, "sites": [["Ba", "4c", 0, 0.5, 0], ["Ba", "4e", 0, 0, 0.2428], ["Bi", "2a", 0, 0, 0], ["Te", "4d", 0, 0.5, 0.25], ["Br", "2b", 0, 0, 0.5]]}}, "notes_on_the_results": {"notes": ["Through its 2 Te and 2 Br, Ba1 shares edges with 4 Ba, and corners with 12 Ba (Ba–Te/Br–Ba 89 to 180°). Through its 4 Te and 1 Br, Ba2 shares edges with 8 Ba, and corners with 9 Ba (Ba–Te/Br–Ba 89 to 180°). That count leaves out Bi.", "The formation energy is relative to bcc Ba, rhombohedral Bi, trigonal Te and solid Br₂.", "No moments survive from a start with parallel spins.", "The band gap is indirect, from the zone-boundary point k = (0, 0, 1) to Γ. The least direct gap lies at the zone-boundary point k = (0, 0, 1). Here k is in the reciprocal axes of the conventional cell."], "on_the_method": {"known_error": "On compounds with a large volume per atom in our tests, it missed measured formation enthalpies by 0.06 eV per atom and volumes by 1.7% on average. Its competing phases and elements may have used any of our builds. Put on one zero, their energies agreed within 0.13 meV per atom in nine of ten, but about one magnetic run in fifty ended in another state."}}, "run_times": {"relaxation_and_ground_state": ["The learned potential PET-MAD, first guess at the structure, which DFT may not use (8 atoms): 14 s on 4 vCPUs (AMD EPYC).", "r²SCAN+rVV10 single point, 2 runs (8 atoms, 32 k-points): 7 s (spin-polarised) and 12 s on 4 vCPUs.", "r²SCAN+rVV10 relaxation (8 atoms, 75 k-points, 5 steps): 9 s on 4 vCPUs (AMD EPYC).", "r²SCAN+rVV10 relaxation (8 atoms, 147 k-points, 2 steps): 6 s on 16 vCPUs (Intel Xeon).", "r²SCAN+rVV10 single point with band energies (8 atoms, 75 k-points, bands at 62 k-points): 5 s on 16 vCPUs (Intel Xeon).", "r²SCAN+rVV10 single point with band energies (8 atoms, 75 k-points, bands at 11 k-points): 17 s on 4 vCPUs (Intel Xeon).", "r²SCAN+rVV10+SOC single point with band energies, 2 runs (8 atoms, 32 k-points): 9 s (bands at 6 k-points) and 16 s (with a search for the band edges over many further k-points) on 16 vCPUs (Intel Xeon).", "Together these used 14 vCPU-minutes."]}}